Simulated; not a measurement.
{"formula": "ScInTe3", "space_group": "Cmc2_1", "property": "lattice thermal conductivity", "of": {"temperature_K": 600}, "method": {"name": "the phonons' Boltzmann equation with three-phonon, four-phonon and isotope scattering, and wave-like tunnelling between branches, on forces from r²SCAN+rVV10", "program": "The DFT code, phono3py 4.13 and FourPhonon 1.3, with our own scripts for the force constants", "known_error": "In our test of r²SCAN+rVV10 near 300 K on 14 crystals of layers or chains, and none of molecules, it was typically a factor of 1.4 from the measured value, and mostly too high."}, "notes": ["The crystal is taken as perfectly ordered, and any mixing of its elements on one kind of site, as in a solid solution, would usually lower the conductivity, and greatly if their masses differ widely.", "The conductivity is a mean over directions, for the perfect lattice as it is at 0 K, whether or not that survives to this temperature.", "The force constants were fitted to the forces in 142 randomly displaced supercells, with Born charges found by perturbation theory with r²SCAN.", "Across weak bonds the value is the least sure: in three layered crystals, other random supercells moved it by 11 to 24%, and the ratio of the best direction to the worst by up to 37%.", "The strongest bonds set the cubic forces' share, which says little of a loosely held atom.", "The carriers' medians are weighted by the heat that each mode carries, and that of the free path needn't be the product of the other two. These medians follow whichever modes still carry the heat, so more scattering can raise them.", "The carriers' speed along a direction is only its part that way, and the figures that name no direction are of the mean.", "Branches are counted from the lowest at each wavevector.", "The phonons' mesh has 918 wavevectors, and a listed mode's share of the heat is that of all its equivalent wavevectors together. The modes nearest Γ also stand for the longer waves that the mesh misses, so their shares, and those of the lowest frequencies, depend on the mesh. The four-phonon rates are sampled at random, so the lifetime and share of a mode that is scattered mostly that way can be far off.", "Tunnelling between branches is in the conductivity, and is left out of the shares of the heat and of the medians.", "The grains' walls are taken to scatter every phonon. The values by axis within one grain have the bulk crystal's tunnelling.", "An element's sites are numbered in the order in which the structure lists them.", "Wavevectors q are in the reciprocal axes of the conventional cell. After ≡ comes the shortest equivalent one.", "The values leave out spin–orbit coupling.", "The remaining notes are on the crystal's structure and ground state.", "Without spin–orbit coupling, a narrow gap in r²SCAN+rVV10 of a compound of Sb, Te, Hg or Tl can be too wide as well as too narrow.", "With spin–orbit coupling a gap in r²SCAN+rVV10 is usually too narrow, so it needn't be nearer the real one than the gap without."], "caution": "Some of these results are doubtful; see the notes after them.", "values": {"conductivity_W_per_m_K": 1.2, "conductivity_by_axis_W_per_m_K": {"a": 1.9, "b": 0.35, "c": 1.4}, "isotopically_pure_conductivity_W_per_m_K": 1.2, "conductivity_in_100_nm_grains_W_per_m_K": 0.89, "conductivity_by_axis_within_one_100_nm_grain_W_per_m_K": {"a": 1.4, "b": 0.25, "c": 0.97}, "frequency_below_which_heat_is_carried_in_100_nm_grains_cm-1": {"50%": 35, "90%": 73}, "percent_of_heat_by_the_lowest_three_branches_in_100_nm_grains": 57, "lattice_thermal_diffusivity_mm2_per_s": 0.97, "isochoric_heat_capacity_MJ_per_m3_K": 1.24, "heat_carriers": {"median_free_path_nm": 24, "median_speed_km_per_s": 1.6, "median_lifetime_ps": 14, "percent_of_heat_capacity_that_carries_half_the_heat": 0.92}, "heat_carriers_along_the_best_direction": {"median_speed_km_per_s": 1.3, "median_lifetime_ps": 11, "percent_of_heat_capacity_that_carries_half_the_heat": 1.1}, "heat_carriers_along_the_worst_direction": {"median_speed_km_per_s": 1.1, "median_lifetime_ps": 30, "percent_of_heat_capacity_that_carries_half_the_heat": 0.1}, "frequency_below_which_heat_is_carried_cm-1": {"50%": 27, "90%": 63}, "percent_of_heat_by_frequency_cm-1": {"0 to 10": 8, "10 to 20": 29, "20 to 30": 17, "30 to 40": 14, "40 to 50": 10, "50 to 60": 8, "60 to 70": 5, "70 to 80": 2, "80 to 90": 1, "over 90": 5}, "percent_of_heat_by_branch": {"1": 19, "2": 24, "3": 24, "4": 4, "5": 7, "6": 4, "7 to 30": 18}, "modes_that_carry_the_most_heat": [{"branch": 3, "at": "q = (1/17, 0, 0)", "equivalent_wavevectors": 2, "frequency_cm-1": 16, "speed_km_per_s": 3.3, "lifetime_ps": 71, "percent_of_heat": 3.2}, {"branch": 3, "at": "q = (0, 0, 1/9)", "equivalent_wavevectors": 2, "frequency_cm-1": 19, "speed_km_per_s": 3.6, "lifetime_ps": 49, "percent_of_heat": 3.2}, {"branch": 3, "at": "q = (0, 1/3, 1/9)", "equivalent_wavevectors": 4, "frequency_cm-1": 20, "speed_km_per_s": 3.3, "lifetime_ps": 32, "percent_of_heat": 2.9}, {"branch": 2, "at": "q = (1/17, 0, 0)", "equivalent_wavevectors": 2, "frequency_cm-1": 9, "speed_km_per_s": 2.0, "lifetime_ps": 150, "percent_of_heat": 2.4}, {"branch": 3, "at": "q = (1/17, 1/3, 1/9)", "equivalent_wavevectors": 8, "frequency_cm-1": 25, "speed_km_per_s": 2.9, "lifetime_ps": 15, "percent_of_heat": 1.9}, {"branch": 2, "at": "q = (1/17, 0, 1/9)", "equivalent_wavevectors": 4, "frequency_cm-1": 14, "speed_km_per_s": 2.0, "lifetime_ps": 54, "percent_of_heat": 1.8}, {"branch": 2, "at": "q = (1/17, 1/3, 1/9)", "equivalent_wavevectors": 8, "frequency_cm-1": 16, "speed_km_per_s": 1.9, "lifetime_ps": 34, "percent_of_heat": 1.8}, {"branch": 3, "at": "q = (1/17, 1/3, 0)", "equivalent_wavevectors": 4, "frequency_cm-1": 19, "speed_km_per_s": 2.8, "lifetime_ps": 26, "percent_of_heat": 1.7}], "heat_capacity_weighted_anharmonic_linewidth_percent_of_frequency": 4.1, "cubic_forces_at_classical_thermal_displacements_percent_of_harmonic": 30, "four_phonon_percent_of_heat_carrying_phonons_scattering": 19, "tunnelling_percent_of_conductivity": 8}, "structure": {"cell": {"a": 4.281, "b": 21.829, "c": 7.065}, "sites": [["Sc", "4a", 0, 0.1675, 0], ["In", "4a", 0, 0.3809, 0.0804], ["Te", "4a", 0, 0.0582, 0.7542], ["Te", "4a", 0, 0.2683, 0.2816], ["Te", "4a", 0, 0.3964, 0.695]], "relaxed_in": "r²SCAN+rVV10", "starting_structure": "a calculated one from the Alexandria database"}, "ground_state": {"method": "r²SCAN+rVV10", "program": "dft", "energy_above_hull_meV_per_atom": 18, "magnetic_order": "none"}, "notes_on_the_results": {"notes": ["The conductivity would be 26% higher without four-phonon scattering, and 3% lower in the relaxation-time approximation.", "Our own correction for the longest sound waves, which phono3py's mesh samples poorly, gives 11% of the conductivity.", "Tunnelling isn't calculated again for the mean values without four-phonon scattering, with one isotope of each element and in grains, but is held at 0.10 W/(m K).", "By the fitted force constants, the lowest optical mode at Γ is 33 cm⁻¹, moving the atoms mostly along a, with 54% of its kinetic energy on Te (42% on Te1) and 43% on In; and the lowest mode of the waves that double the cell, at the zone-boundary point q = (1, 0, 0) ≡ (0, 1, 0), is 10 cm⁻¹, moving the atoms mostly along c, with 70% of its kinetic energy on Te (25% on Te2 and 24% on Te3) and 22% on In. Under 40 cm⁻¹ the fit can be off by tens of cm⁻¹, and can hide a weak instability.", "At 600 K its phonons are strongly damped. Heat then also shifts their frequencies, which is left out, and can change the value by a third or more.", "A separate calculation of its harmonic spectrum, by frozen waves, found no imaginary mode at its own wavevectors."]}, "run_times": {"this_property": ["Drawing of randomly displaced supercells: 1 s on 4 vCPUs (AMD EPYC).", "r²SCAN+rVV10 single point, 77 runs: from 7 s (30 atoms, 8 k-points) to 62 s (50 atoms, 2×2×2 k-mesh) on 16 vCPUs, summing to 20 min.", "r²SCAN+rVV10 single point, 55 runs: from 16 s (30 atoms, 8 k-points) to 96 s (50 atoms, 4 k-points) on 4 vCPUs, summing to 34 min.", "r²SCAN+rVV10 single point, 14 runs (50 atoms): from 3 s (2×2×2 k-mesh) to 3 s (8 k-points) on one H100 GPU, summing to 45 s.", "r²SCAN DFPT permittivity and Born charges with their ground state (10 atoms, 60 k-points, 630-point k-mesh for the density and further k-points of its own for the field's response): 88 s on 16 vCPUs (AMD EPYC).", "phono3py and FourPhonon, phonon Boltzmann transport with three-phonon scattering and randomly sampled four-phonon processes, after a fit of force constants to given forces (10 atoms, 918 three-phonon q-points): 4.4 min on 16 vCPUs (Intel Xeon).", "Together these used 9.2 vCPU-hours and 45 s of an H100."]}}